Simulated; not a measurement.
{"formula": "TlSbO2", "space_group": "C2/c", "property": "refractive index and optical absorption", "method": {"name": "r²SCAN+rVV10 by independent particles, moved to HSE06's gap, without excitons, local fields, phonons or spin–orbit coupling", "program": "dft", "known_error": "In our tests on 54 crystals with direct gaps over 1.2 eV, it missed the refractive index measured below the gap by 3% on average, while Abbe numbers were about a quarter too high, and absorption near the edge was often only half the measured."}, "notes": ["Local fields would lower the index and the absorption most for light polarised perpendicular to its layers. In our tests on four layered semiconductors, that index less the one within the layers was 0.2 to 0.6 too high, so a large birefringence may be half the real one, and a small one many times too small or of the wrong sign. If p, d or f levels of Tl and Sb form a band edge, spin–orbit coupling mixes them, which can brighten a weak or forbidden transition, though not one that parity forbids, and can shrink the spread between polarisations.", "The onsets share the error of HSE06's gap. In our tests on 31 oxides and halides of Zn, Cd, Ga, In, Ge, Sn or Sb, HSE06's gap was nearly always narrower than the measured one, by 0.55 eV on average.", "Coordinates of k are in the reciprocal axes of the conventional cell.", "The remaining notes are on the crystal's structure and ground state.", "The gap in r²SCAN+rVV10 is typically 20 to 30% too narrow, by our tests."], "caution": "Some of these results are doubtful; see the notes after them.", "values": {"refractive_index_at_long_wavelengths": 2.3, "electronic_permittivity": 5.3, "refractive_index_at_589_nm": 2.44, "refractive_index_at_589_nm_by_polarisation": {"along b": 2.32, "at 12° from a": 2.47, "at 26° from c": 2.52}, "birefringence_at_long_wavelengths": 0.158, "birefringence_at_589_nm": 0.199, "abbe_number": null, "onset_of_direct_absorption_at_1_per_μm_eV": 3.29, "onset_above_band_gap_eV": 1.5, "onset_of_direct_absorption_at_10_per_μm_eV": 3.69, "direct_absorption_at_589_nm_per_μm": 0, "efficiency_of_an_ideal_solar_cell_0.5_μm_thick_by_direct_absorption_percent": 1.3}, "structure": {"cell": {"a": 7.326, "b": 10.269, "c": 5.414, "beta": 128.6}, "sites": [["Tl", "4e", 0, 0.1462, 0.25], ["Sb", "4e", 0, 0.5888, 0.25], ["O", "8f", 0.2154, 0.4796, 0.2247]], "relaxed_in": "r²SCAN+rVV10", "starting_structure": "a calculated one, made by putting other elements into a structure from the Materials Project or the Crystallography Open Database and relaxing it with the learned potential PET-OMat"}, "ground_state": {"method": "r²SCAN+rVV10", "program": "dft", "energy_above_hull_meV_per_atom": 10, "magnetic_order": "none"}, "notes_on_the_results": {"notes": ["Every transition is moved up by 0.55 eV, which makes the least direct gap 2.91 eV, as in HSE06. The band gap in HSE06 is 1.79 eV, and without phonons nothing is absorbed between the two.", "The transition across r²SCAN+rVV10's least direct gap, at a point near k = (0, 0.68, 0), is weak: its Kane energy 2|p|²/m is 0.03 eV, as a mean over polarisations. The first transition at that point whose mean Kane energy is 1 eV or more lies 0.39 eV higher.", "Direct absorption that is under 1 per μm, but can still matter in a thick piece, begins at the least direct gap of 2.91 eV.", "Some polarisation reaches 1 per μm at 3.27 eV, and at 3.63 eV all of them do, a spread of 0.36 eV. The first polarisation lies at 9° from c and the last along b, 90° apart.", "Up to 10 eV, the mean ε₂, smoothed by 0.1 eV, has a peak of 8.3 at 5.4 eV.", "The mean index rises by 0.1157 from 656 to 486 nm, for an Abbe number of 12.4, which doesn't count, since with phonons the crystal would absorb some of that light across its indirect gap.", "Sunlight (AM1.5G) offers 20.0 mA/cm² above the band gap of 1.79 eV, of which a film 500 nm thick on a mirror, with no reflection at its front, absorbs 1.0 by direct transitions. With only the radiative loss of a perfect absorber with that gap, a film's efficiency would be 1.3%. With so indirect a gap a real film also absorbs with a phonon's help, as silicon does, and could be far more efficient.", "Spin–orbit coupling, which is left out, narrows the least direct gap by 0.05 eV, and may move the onsets by as much.", "The remaining notes are on the crystal's structure and ground state.", "The crystal lies 10 meV per atom above another structure of this formula, one from our own calculations in space group Pbcm."]}, "run_times": {"this_property": ["HSE06 single point with band energies (8 atoms, 90 k-points, bands at 1 k-point): 14 s on 16 vCPUs (AMD EPYC).", "r²SCAN+rVV10 single point with independent-particle optics (8 atoms, 5×5×5 k-mesh, 72 bands, k·p interpolation between the k-points): 47 s on 4 vCPUs (Intel Xeon).", "r²SCAN+rVV10 single point with independent-particle optics (8 atoms, 5×5×5 k-mesh, 1 k-point for the optics, 14 empty bands): 20 s on 4 vCPUs (Intel Xeon).", "Together these used 8.2 vCPU-minutes."]}}